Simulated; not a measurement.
{"formula": "BaNiBiAs", "space_group": "P4/nmm", "property": "relaxed structure and formation energy", "method": {"name": "r²SCAN+rVV10", "program": "dft"}, "notes": ["A learned potential took the relaxation's first steps, and DFT finished it. No distortion of lower symmetry was looked for, except any that an order of spins or orbitals brings, so the crystal may be unstable against one.", "The hull is built from a list of measured and predicted phases of these elements, in the same method. Most of those were relaxed by a learned potential and then loosely by DFT, which in a few left the potential's cell as it was.", "In our tests the cohesive energies of 22 transition metals missed by 0.4 eV per atom on average, and a compound carries its elements' errors in proportion.", "Without spin–orbit coupling, which lowers free atoms of Tl, Pb, Bi and Po, the cohesive energy is too high.", "The states at the Fermi level are averaged over about 0.1 eV.", "Our list of phases has no other structure of this formula, so none was compared."], "structure": {"origin_choice": 2, "cell": {"a": 4.344, "c": 11.298}, "sites": [["Ba", "2c", 0.25, 0.25, 0.2321], ["Ni", "2a", 0.75, 0.25, 0], ["Bi", "2b", 0.75, 0.25, 0.5], ["As", "2c", 0.25, 0.25, 0.9093]], "relaxed_in": "r²SCAN+rVV10", "before_relaxation": {"source": "a calculated one from the Alexandria database", "space_group": "P4/nmm", "origin_choice": 2, "cell": {"a": 4.395, "c": 11.469}, "sites": [["Ba", "2c", 0.25, 0.25, 0.2306], ["Ni", "2a", 0.75, 0.25, 0], ["Bi", "2b", 0.75, 0.25, 0.5], ["As", "2c", 0.25, 0.25, 0.9087]]}}, "values": {"formation_energy_eV_per_atom": -0.696, "energy_above_hull_meV_per_atom": 83, "cohesive_energy_eV_per_atom": 3.88, "band_gap_eV": 0.0, "states_at_fermi_level_per_eV_per_atom": 0.81, "unenhanced_sommerfeld_coefficient_mJ_per_K2_per_mol_of_atoms": 1.9, "density_g_per_cm3": 7.48, "volume_Å3_per_atom": 26.65, "magnetic_order": "none", "formation_energy_with_spin_orbit_eV_per_atom": -0.699, "band_gap_with_spin_orbit_eV": 0.0, "states_at_fermi_level_with_spin_orbit_per_eV_per_atom": 0.81, "dimensions_of_bonding": 3, "is_polar": false, "nearest_neighbours_Å": {"Ni–As": 2.4, "Bi–Bi": 3.07, "Ba–Ni": 3.41}, "neighbours": {"Ba": "4 Ni at 3.41 Å, 5 As (4 at 3.46 and 1 at 3.65 Å) and 4 Bi at 3.73 Å", "Ni": "4 As at 2.40 Å, 4 Ni at 3.07 Å and 4 Ba at 3.41 Å", "Bi": "4 Bi at 3.07 Å and 4 Ba at 3.73 Å", "As": "4 Ni at 2.40 Å and 4 Ba at 3.46 Å"}, "lowest_mixture_of_other_formulas": [{"formula": "BaNi2As2", "space_group": "C2/m", "share_of_atoms": 0.625, "formation_energy_eV_per_atom": -0.757, "structure_is_from": "the Materials Project"}, {"formula": "BaBi2", "space_group": "P2_1/m", "share_of_atoms": 0.375, "formation_energy_eV_per_atom": -0.817, "structure_is_by_analogy": true}], "energy_above_that_mixture_meV_per_atom": 83}, "notes_on_the_results": {"notes": ["The values with spin–orbit coupling rest on a further run, with no atom moved. All the others leave it out. The coupling's change in the states at the Fermi level is only rough, above all near a band's edge, since its tetrahedra aren't corrected for the bands' curvature.", "Through its 5 As, Ba shares faces with 4 Ni, edges with 8 Ba, and corners with 4 Ba (Ba–As–Ba 125°) and 8 Ni. Through its 4 As, Ni shares faces with 4 Ba, edges with 4 Ni, and corners with 8 Ba and 4 Ni (Ni–As–Ni 129°). That count leaves out Bi.", "The formation energy is relative to bcc Ba, ferromagnetic fcc Ni, rhombohedral Bi and grey As.", "No lower state came from starting with parallel or opposed spins."], "on_the_method": {"known_error": "On compounds with a large volume per atom in our tests, it missed measured formation enthalpies by 0.06 eV per atom and volumes by 1.7% on average. Its competing phases and elements may have used any of our builds. Put on one zero, their energies agreed within 0.13 meV per atom in nine of ten, but about one magnetic run in fifty ended in another state."}}, "run_times": {"relaxation_and_ground_state": ["The learned potential PET-OMat, first guess at the structure, which DFT may not use (8 atoms): 7 s on 4 vCPUs (AMD EPYC).", "r²SCAN+rVV10 single point, 7 runs (8 atoms): from 9 s (144 k-points, light settings) to 19 s (144 k-points, spin-polarised, light settings) on 4 vCPUs (AMD EPYC), summing to 98 s.", "r²SCAN+rVV10 single point, 3 runs (16 atoms, 72 k-points, spin-polarised, light settings): 9 to 12 s each on 16 vCPUs (AMD EPYC), summing to 32 s.", "r²SCAN+rVV10 relaxation (8 atoms, 196 k-points, 5 steps): 9 s on 16 vCPUs (AMD EPYC).", "r²SCAN+rVV10 single point with band energies (8 atoms, 200 k-points, bands at 121 k-points): 10 s on 16 vCPUs (AMD EPYC).", "r²SCAN+rVV10 single point with density of states (8 atoms, 147 k-points, 1,176-point k-mesh for the density of states): 12 s on 16 vCPUs (AMD EPYC).", "r²SCAN+rVV10+SOC single point with density of states (8 atoms, 147 k-points, 1,176-point k-mesh for the density of states): 39 s on 16 vCPUs (AMD EPYC).", "Together these used 34 vCPU-minutes."]}}